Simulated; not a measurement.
{"formula": "HoIr", "space_group": "Pm-3m", "property": "relaxed structure and ground state", "method": {"name": "r²SCANh", "program": "our DFT code", "in_general": "The crystal is relaxed with density functional theory in our DFT code, a plane-wave PAW code, using r²SCANh, a hybrid of r²SCAN with a tenth of exact exchange, with spin. DFT starts from a learned potential's guess (PET-MAD or PET-OMat) where that lies near the starting structure, and from the starting structure too where the guess goes far. A few collinear magnetic orders are tried wherever a moment survives, and the relaxation keeps the starting symmetry unless such an order lowers it. All this is at 0 K, for perfectly ordered crystals, without zero-point energy, spin–orbit coupling, a Hubbard U or long-range dispersion forces. Here r²SCAN relaxes each crystal first and searches its magnetic orders. r²SCANh then relaxes it again on a coarser k-mesh, and its energy is corrected to the usual mesh by the change that r²SCAN shows between the two. That leaves an error of about 2 meV per atom in an insulator, and up to 20 in a metal. Where both functionals give a crystal no moments and a gap of over 0.15 eV, and r²SCAN shows that the coarser mesh displaces its structure, that is corrected in the same way.", "caveats": ["In a magnetic alloy or element, r²SCANh has several states of the d orbitals, and one of lower symmetry may lie below this one. In our tests in HSE06 one did in four of eight such metals, by 0.04 to 0.21 eV per atom. Opposed spins can themselves lower the symmetry and reach such a state, so the difference between the two orders may be off by as much.", "Holding 4f in the core can leave false steps in formation energy against La and Lu, which keep it in the valence. We haven't measured them in r²SCANh. A frozen 4f shell overstates the lanthanides' contraction. In our r²SCAN tests against measured cells, insulators' volumes were typically 2% too large with Pr or Nd and 1 to 2% too small with Dy to Tm, against 0.5% too large with Y, La or Lu.", "Our PAW files hold the 4f electrons of Ho in the core, as those of a trivalent ion, so its 4f moments and levels are left out unless a method treats that shell by name."]}, "notes": ["Ho is calculated as trivalent, with its 4f electrons held in the core, so their moment and levels are left out. Its PAW file is pslibrary's, regenerated by Quantum ESPRESSO 7.5's atomic code with an added f projector that was set by agreement with VASP.", "Holding 4f in the core can leave false steps in formation energy against La and Lu, which keep it in the valence. We haven't measured them in r²SCANh. A frozen 4f shell overstates the lanthanides' contraction. In our r²SCAN tests against measured cells, insulators' volumes were typically 2% too large with Pr or Nd and 1 to 2% too small with Dy to Tm, against 0.5% too large with Y, La or Lu.", "In a magnetic alloy or element, r²SCANh has several states of the d orbitals, and one of lower symmetry may lie below this one. In our tests in HSE06 one did in four of eight such metals, by 0.04 to 0.21 eV per atom. Opposed spins can themselves lower the symmetry and reach such a state, so the difference between the two orders may be off by as much.", "r²SCANh began from r²SCAN's result, and ran on a coarser k-mesh. Its energy is corrected to the usual mesh by the change that r²SCAN shows between the two, which in a metal leaves it uncertain by 5 to 20 meV per atom."], "values": {"volume_Å3_per_atom": 19.35, "density_g_per_cm3": 15.33, "formation_energy_eV_per_atom": -1.018, "band_gap_eV": 0.0, "magnetic_order_without_4f_moments": "antiferromagnetic", "net_spin_moment_without_4f_moments_μB_per_formula_unit": 0.0, "largest_atomic_spin_moment_without_4f_moments_μB": 0.33}, "structure": {"cell": {"a": 3.382}, "sites": [["Ho", "1a", 0, 0, 0], ["Ir", "1b", 0.5, 0.5, 0.5]], "relaxed_in": "r²SCANh", "starting_structure": "a measured one from the Crystallography Open Database", "before_relaxation": {"space_group": "Pm-3m", "cell": {"a": 3.383}, "sites": [["Ho", "1a", 0, 0, 0], ["Ir", "1b", 0.5, 0.5, 0.5]]}}, "measured": ["Measured at an unlisted temperature: a = 3.383 Å (Acta Crystallographica 18, 837, 1965; COD 2310186). The relaxed volume is 0.1% smaller."], "notes_on_the_results": {"notes": ["Relaxed HoIr: space group Pm-3m, 2 atoms in the primitive cell, 19.35 Å³ per atom, 15.33 g/cm³", "Neighbours: Ho has 8 Ir at 2.93 Å and 6 Ho at 3.38 Å. Ir has 8 Ho at 2.93 Å and 6 Ir at 3.38 Å.", "Formation energy: −1.018 eV per atom, from hcp Ho (space group P6_3/mmc, with weak ferromagnetic 5d moments in r²SCANh) and fcc Ir (space group Fm-3m).", "Magnetism: antiferromagnetic, with no net moment. Spins are opposed in 1/3 of the Ir–Ir pairs at 3.38 Å and in 2/3 at 4.78 Å. The spins form alternating (100) layers, 3.4 Å apart. The moments within atomic spheres, whose radii are about 0.4 of each atom's shortest bond and so grow with it, are Ir ±0.33 μB. Ho's 4f moment is left out, since its 4f electrons are held in the core. r²SCAN searched the magnetic orders from five collinear starts, and its best with opposed spins was then relaxed in r²SCANh, as were parallel spins. In r²SCANh it lies 11.3 meV per Ir below them, give or take 40 on these k-meshes, which is too little to rank them. In r²SCAN itself, the best order with opposed spins lies 2.9 meV per Ir below parallel spins.", "This order strains the crystal by up to 1.5%, which is averaged out in the structure above.", "r²SCAN had relaxed the crystal to 19.42 Å³ per atom.", "Band gap (r²SCANh): none, so it is a metal."]}, "run_times": {"this_calculation": ["Our DFT code, r²SCAN single point, 16 runs: from 3 s (2 atoms, 256 k-points, spin-polarised) to 18 s (4 atoms, 2,700 k-points, spin-polarised) on 4 vCPUs (AMD EPYC), summing to 1.9 min.", "Our DFT code, r²SCAN relaxation, 4 runs (spin-polarised): from 7 s (2 atoms, 2,916 k-points, 4 steps) to 14 s (4 atoms, 486 k-points, 9 steps) on 4 vCPUs (AMD EPYC), summing to 41 s.", "Our DFT code, r²SCAN relaxation (4 atoms, 2,744 k-points, spin-polarised, 5 steps): 16 s on 16 vCPUs (AMD EPYC).", "Our DFT code, r²SCANh single point, 2 runs (spin-polarised): 2.2 min (4 atoms, 512 k-points) and 2.3 min (2 atoms, 1,024 k-points) on 16 vCPUs.", "Our DFT code, r²SCANh relaxation, 2 runs (spin-polarised, 4 steps): 5.3 min (2 atoms, 1,024 k-points) and 12 min (4 atoms, 512 k-points) on 16 vCPUs.", "Together these used 6.0 vCPU-hours."]}}